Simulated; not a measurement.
{"formula": "RbLaGe(CN2)4", "space_group": "I-4", "property": "relaxed structure and formation energy", "method": {"name": "r²SCAN", "program": "dft", "known_error": "On compounds other than oxides and halides in our tests, it missed measured formation enthalpies by 0.06 eV per atom and volumes by 1.6% on average. Its competing phases and elements may have used any of our builds. Put on one zero, their energies agreed within 0.13 meV per atom in nine of ten, but about one magnetic run in fifty ended in another state."}, "notes": ["A learned potential took the relaxation's first steps, and DFT finished it. No distortion of lower symmetry was looked for, except any that an order of spins or orbitals brings, so the crystal may be unstable against one.", "The hull is built from a list of measured and predicted phases of these elements, in the same method. Most of those were relaxed by a learned potential and then loosely by DFT, which in a few left the potential's cell as it was.", "A label such as N1 counts that element's sites, in the structure's order.", "Our list of phases has no other structure of this formula, so none was compared.", "The gap in r²SCAN is typically 20 to 30% too narrow, by our tests."], "values": {"formation_energy_eV_per_atom": -0.433, "energy_above_hull_meV_per_atom": 32, "cohesive_energy_eV_per_atom": 5.59, "band_gap_eV": 4.08, "gap_is_direct": false, "least_direct_gap_eV": 4.31, "density_g_per_cm3": 2.99, "volume_Å3_per_atom": 16.93, "magnetic_order": "none", "dimensions_of_bonding": 3, "is_polar": false, "nearest_neighbours_Å": {"C–N": 1.18, "Ge–N": 1.83, "La–N": 2.54, "Rb–N": 3.28}, "neighbours": {"Rb": "8 N (4 at 3.28 and 4 at 3.47 Å) and 4 C at 3.36 Å [4 more N at 3.79 Å]", "La": "8 N (4 at 2.54 and 4 at 2.69 Å) [distorted LaN₈ triangular dodecahedron]", "Ge": "4 N at 1.83 Å [GeN₄ tetrahedron, angles 99 to 115°]", "C": "2 N at 1.18 and 1.27 Å (177° apart) and 1 Rb at 3.36 Å", "N1": "1 C at 1.27 Å, 1 Ge at 1.83 Å (C–N–Ge 119°), 1 La at 2.69 Å and 1 Rb at 3.28 Å", "N2": "1 C at 1.18 Å, 1 La at 2.54 Å and 1 Rb at 3.47 Å"}, "shortest_distances_of_other_pairs_Å": {"La–Ge": 3.5}, "lowest_mixture_of_other_formulas": [{"formula": "RbC2N3", "space_group": "P2_1/c", "share_of_atoms": 0.4, "formation_energy_eV_per_atom": -0.251, "structure_is_from": "the Materials Project"}, {"formula": "La2(CN2)3", "space_group": "C2/m", "share_of_atoms": 0.367, "formation_energy_eV_per_atom": -0.923, "structure_is_by_analogy": true}, {"formula": "Ge3N4", "space_group": "P6_3/m", "share_of_atoms": 0.156, "formation_energy_eV_per_atom": -0.164, "structure_is_from": "the Materials Project"}, {"formula": "N2", "space_group": "Pa-3", "share_of_atoms": 0.044, "formation_energy_eV_per_atom": -0.016, "structure_is_from": "the Materials Project"}, {"formula": "C", "share_of_atoms": 0.033}], "energy_above_that_mixture_meV_per_atom": 32}, "structure": {"cell": {"a": 8.522, "c": 6.993}, "sites": [["Rb", "2a", 0, 0, 0], ["La", "2c", 0, 0.5, 0.25], ["Ge", "2d", 0, 0.5, 0.75], ["C", "8g", 0.1936, 0.2743, 0.6251], ["N", "8g", 0.0947, 0.6326, 0.9198], ["N", "8g", 0.1531, 0.7452, 0.3386]], "relaxed_in": "r²SCAN", "before_relaxation": {"source": "a calculated one from the Open Quantum Materials Database", "space_group": "I-4", "cell": {"a": 8.512, "c": 6.865}, "sites": [["Rb", "2a", 0, 0, 0], ["La", "2c", 0, 0.5, 0.25], ["Ge", "2d", 0, 0.5, 0.75], ["C", "8g", 0.1946, 0.2735, 0.6248], ["N", "8g", 0.0964, 0.6316, 0.9245], ["N", "8g", 0.1527, 0.7428, 0.3335]]}}, "notes_on_the_results": {"notes": ["Through its 8 N, La shares edges with 2 Ge. Through its 4 N, Ge shares edges with 2 La. That count leaves out Rb and C.", "The formation energy is relative to bcc Rb, double hcp La, diamond Ge, graphite and N₂ molecules.", "No moments survive from a start with parallel spins.", "The band gap is indirect, from the zone-boundary point k = (1, 0, 0) to Γ. The least direct gap lies at Γ. Here k is in the reciprocal axes of the conventional cell."]}, "run_times": {"relaxation_and_ground_state": ["The learned potential PET-MAD, first guess at the structure, which DFT may not use (15 atoms): 13 s on 4 vCPUs (Intel Xeon).", "r²SCAN single point, 2 runs (15 atoms): 14 s (144 k-points) and 17 s (32 k-points, spin-polarised) on 4 vCPUs.", "r²SCAN relaxation (15 atoms, 32 k-points, 7 steps): 26 s on 4 vCPUs (Intel Xeon).", "r²SCAN single point with band energies, 2 runs (15 atoms, 32 k-points): 12 s (bands at 6 k-points) and 33 s (bands at 43 k-points) on 4 vCPUs (Intel Xeon).", "Together these used 7.7 vCPU-minutes."]}}